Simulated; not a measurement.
{"formula": "K3ZnMn2F9", "space_group": "P-3m1", "property": "relaxed structure and formation energy", "method": {"name": "r²SCAN+U (U = 1.7 eV on Mn)", "program": "dft", "known_error": "On oxides and halides with a U in our tests, it missed measured formation enthalpies by 0.03 eV per atom and volumes by 1% on average. Its competing phases and elements may have used any of our builds. Put on one zero, their energies agreed within 0.13 meV per atom in nine of ten, but about one magnetic run in fifty ended in another state."}, "notes": ["A learned potential took the relaxation's first steps, and DFT finished it. No distortion of lower symmetry was looked for, except any that an order of spins or orbitals brings, so the crystal may be unstable against one.", "The hull is built from a list of measured and predicted phases of these elements, in the same method. Most of those were relaxed by a learned potential and then loosely by DFT, which in a few left the potential's cell as it was.", "The energies of the metals with a U, and of O₂, F₂ and Cl₂, each have a shift that is fitted to measured formation enthalpies.", "In our tests on fluorides of Cr and Co, the method favoured the metal's higher valence by about 0.2 eV per metal atom, which bears on the energy above the hull.", "A label such as K1 counts that element's sites, in the structure's order.", "The formation energy is relative to bcc K, hcp Zn, Mn's fitted energy and F₂'s fitted energy.", "Our list of phases has no other structure of this formula, so none was compared.", "In our tests on five chlorides and bromides, the gap in r²SCAN with a U was up to 1.5 eV too narrow. We have tested no fluoride, whose gap may be several eV too narrow.", "r²SCAN+U can choose the wrong magnetic order, or give one to a crystal that really has none."], "values": {"formation_energy_eV_per_atom": -2.973, "energy_above_hull_meV_per_atom": 2, "band_gap_eV": 3.84, "gap_is_direct": true, "least_direct_gap_eV": 3.84, "density_g_per_cm3": 3.61, "volume_Å3_per_atom": 14.23, "magnetic_order": "antiferromagnetic", "kind_of_order_is_decided_in_this_method": true, "net_moment_μB_per_formula_unit": 0.0, "dimensions_of_bonding": 3, "is_polar": false, "nearest_neighbours_Å": {"Zn–F": 2.02, "Mn–F": 2.09, "K–F": 2.92}, "neighbours": {"K1": "12 F (6 at 2.93 and 6 at 2.94 Å) [KF₁₂ cuboctahedron]", "K2": "12 F (3 at 2.92 and 9 at 2.93 Å) [KF₁₂ cuboctahedron]", "Zn": "6 F at 2.02 Å [ZnF₆ octahedron]", "Mn": "6 F (3 at 2.09 and 3 at 2.10 Å) [MnF₆ octahedron]", "F1": "2 Mn at 2.09 Å (180° apart) and 4 K at 2.93 Å", "F2": "1 Zn at 2.02 Å, 1 Mn at 2.10 Å (Zn–F–Mn 180°) and 4 K (1 at 2.92, 2 at 2.93 and 1 at 2.94 Å)"}, "shortest_distances_of_other_pairs_Å": {"K–Mn": 3.55, "K–Zn": 3.59}, "lowest_mixture_of_other_formulas": [{"formula": "KMnF3", "space_group": "I4/mcm", "share_of_atoms": 0.667, "formation_energy_eV_per_atom": -3.037, "structure_is_from": "the Materials Project"}, {"formula": "KZnF3", "space_group": "Pm-3m", "share_of_atoms": 0.333, "formation_energy_eV_per_atom": -2.848}], "energy_above_that_mixture_meV_per_atom": 2}, "structure": {"cell": {"a": 5.86, "c": 7.18}, "sites": [["K", "1a", 0, 0, 0], ["K", "2d", "1/3", "2/3", 0.3339], ["Zn", "1b", 0, 0, 0.5], ["Mn", "2d", "1/3", "2/3", 0.8284], ["F", "3e", 0.5, 0, 0], ["F", "6i", 0.1632, 0.8368, 0.662]], "relaxed_in": "r²SCAN+U (U = 1.7 eV on Mn)", "before_relaxation": {"source": "a calculated one from the Alexandria database", "space_group": "P-3m1", "cell": {"a": 5.96, "c": 7.302}, "sites": [["K", "1a", 0, 0, 0], ["K", "2d", "1/3", "2/3", 0.335], ["Zn", "1b", 0, 0, 0.5], ["Mn", "2d", "1/3", "2/3", 0.8295], ["F", "3e", 0.5, 0, 0], ["F", "6i", 0.1639, 0.8361, 0.6625]]}}, "notes_on_the_results": {"notes": ["Through its 6 F, Zn shares corners with 6 Mn. Through its 6 F, Mn shares corners with 3 Zn and 3 Mn (Mn–F–Mn 180°). That count leaves out K.", "The relaxed crystal is itself among the listed phases, one from Alexandria.", "Occupations of the d shells' natural orbitals, out of 1 for each spin, with U = 1.7 eV on Mn: Mn, majority 1.00 × 3, 0.99 × 2 and minority 0.08 × 2, 0.03 × 3.", "The band gap is direct, at Γ. The valence bands are as high at L, to within 0.01 eV."]}, "run_times": {"relaxation_and_ground_state": ["The learned potential PET-OMat, first guess at the structure, which DFT may not use (15 atoms): 10 s on 4 vCPUs (Intel Xeon).", "r²SCAN+U single point, 5 runs (spin-polarised): from 11 s to 23 s (both of those: 30 atoms, 32 k-points, light settings) on 4 vCPUs, summing to 80 s.", "r²SCAN+U single point, 6 runs (spin-polarised): from 5 s to 16 s (both of those: 30 atoms, 32 k-points, light settings) on 16 vCPUs, summing to 63 s.", "r²SCAN+U relaxation (15 atoms, 4×4×4 k-mesh, spin-polarised, 5 steps): 6 s on 16 vCPUs (AMD EPYC).", "r²SCAN+U single point with band energies, 2 runs (15 atoms, 243 k-points, spin-polarised): 10 s (bands at 9 k-points) and 23 s (bands at 39 k-points) on 16 vCPUs.", "Together these used 33 vCPU-minutes."]}}